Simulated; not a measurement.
{"formula": "Zr6Ga2B", "space_group": "P-62m", "property": "plasma frequency and Fermi velocity", "method": {"name": "r²SCAN", "program": "The DFT code and BoltzTraP2 26.3.1", "known_error": "In our tests on 28 metals, its plasma frequencies missed the measured ones by 13% in the median and were mostly too high, most of all in the magnets Fe and FeSn, at 1.7 and 2.6 times the measured."}, "notes": ["BoltzTraP2 interpolated the bands from 266 irreducible k-points. The sums over the Fermi surface are at 300 K, without spin–orbit coupling. The plasma frequency is Drude's, unscreened. All electrons are taken to have one mean free path λ, which isn't calculated. Correlations that make electrons heavier are left out."], "caution": "The crystal's structure or ground state is in some doubt; see the notes after the results.", "structure": {"cell": {"a": 7.559, "c": 3.526}, "sites": [["Zr", "3f", 0.2371, 0, 0], ["Zr", "3g", 0.5972, 0, 0.5], ["Ga", "2c", "1/3", "2/3", 0], ["B", "1b", 0, 0, 0.5]], "relaxed_in": "r²SCAN", "starting_structure": "a calculated one from the Open Quantum Materials Database"}, "values": {"plasma_frequency_eV": 3.11, "rms_fermi_velocity_1e5_m_per_s": 2.42, "resistivity_times_mean_free_path_1e-16_ohm_m2": 13.8, "lowest_plasma_frequency_eV": 2.09, "highest_plasma_frequency_eV": 4.51, "resistivity_times_mean_free_path_along_best_axis_1e-16_ohm_m2": 7.45, "resistivity_times_mean_free_path_along_worst_axis_1e-16_ohm_m2": 24.2}, "ground_state": {"method": "r²SCAN", "program": "dft", "energy_above_hull_meV_per_atom": 51, "magnetic_order": "none", "kind_of_order_is_decided_in_this_method": false}, "notes_on_the_results": {"notes": ["The plasma frequency is 2.09 eV in the ab plane and 4.51 along c, with a root mean square of 3.11. On their own k-mesh, these sums have 1.22 states per eV and atom at the Fermi level.", "The resistivity times λ is 24.2 × 10⁻¹⁶ Ω m² in the ab plane and 7.45 along c, with a harmonic mean of 13.8.", "The remaining notes are on the crystal's structure and ground state.", "The magnetic order is undecided, since the lowest states are too close to rank with confidence."]}, "run_times": {"this_property": ["r²SCAN single point with band energies, 2 runs (9 atoms, 297 k-points): 17 s (bands at 49 k-points) and 31 s (bands at 120 k-points) on 4 vCPUs (AMD EPYC).", "r²SCAN single point with band energies, 3 runs (9 atoms, 297 k-points): from 14 s (bands at 320 k-points) to 16 s (bands at 266 k-points) on 16 vCPUs (AMD EPYC), summing to 45 s.", "BoltzTraP2, band interpolation and Boltzmann transport, 3 runs (9 atoms, 7 bands): from 4 s (49 irreducible k-points) to 4 s (266 irreducible k-points) on 4 vCPUs (AMD EPYC), summing to 12 s.", "Together these used 16 vCPU-minutes."]}}